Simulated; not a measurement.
{"formula": "InSb", "space_group": "P4_2/mnm", "property": "spin–orbit splittings at the band edges", "method": {"name": "r²SCAN with spin–orbit coupling", "program": "dft", "known_error": "In our tests on 11 semiconductors with no atom heavier than tellurium, r²SCAN's split-off energies were typically 5% under the measured ones (in Carrier and Wei, arXiv:cond-mat/0403409), while its gaps are usually too narrow, and its spin splittings have had only one test against measurement (Sakano et al., arXiv:1205.3005)."}, "notes": ["The bands, and so the gap, were made self-consistent with spin–orbit coupling, with no atom moved.", "The remaining notes are on the crystal's structure and ground state.", "With spin–orbit coupling a gap in r²SCAN+rVV10 is usually too narrow, so it needn't be nearer the real one than the gap without."], "caution": "The crystal's structure or ground state is in some doubt; see the notes after the results.", "structure": {"cell": {"a": 7.958, "c": 4.626}, "sites": [["In", "4f", 0.1761, 0.1761, 0], ["Sb", "4g", 0.1822, 0.8178, 0]], "relaxed_in": "r²SCAN+rVV10", "starting_structure": "a calculated one from the Alexandria database"}, "values": {"r²SCAN_gap_without_the_coupling_eV": 0.19, "r²SCAN_gap_with_the_coupling_eV": 0.0}, "measured": ["Measured on InSb (cubic, F-43m): band gap 0.18 eV (300 K).", "Measured on InSb (sphalerite, F-43m): band gap 0.18 eV (at Γ).", "Measured on InSb (zincblende, F-43m): band gap 0.17 eV (300 K)."], "ground_state": {"method": "r²SCAN+rVV10", "program": "dft", "energy_above_hull_meV_per_atom": 79, "magnetic_order": "none"}, "notes_on_the_results": {"notes": ["With the coupling any gap is under 0.05 eV in this functional, so there are no band edges to tell of.", "HSE06 with the coupling keeps a gap, of 0.16 eV.", "The remaining notes are on the crystal's structure and ground state.", "The crystal lies 79 meV per atom above another structure of this formula, a measured one (COD 9008853) in space group F-43m.", "In r²SCAN+rVV10, a gap as narrow as this crystal's is often half the real one, or less."]}, "run_times": {"this_property": ["r²SCAN single point, 2 runs (8 atoms): 7 s (45 k-points) and 9 s (128 k-points) on 4 vCPUs (AMD EPYC).", "r²SCAN single point with band energies, 3 runs (8 atoms, 72 k-points): from 8 s (bands at 3 k-points) to 15 s (bands at 54 k-points) on 4 vCPUs (AMD EPYC), summing to 31 s.", "r²SCAN+SOC single point with band energies (8 atoms, 48 k-points, with a search for the band edges over many further k-points): 14 s on 16 vCPUs (AMD EPYC).", "Together these used 6.9 vCPU-minutes."]}}